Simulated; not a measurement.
{"formula": "Y3Sc2Al3O12", "space_group": "Ia-3d", "property": "relaxed structure and ground state", "method": {"name": "HSEsol", "program": "dft", "in_general": "The crystal is relaxed with density functional theory in a plane-wave PAW code, using HSEsol, a hybrid of PBEsol with a quarter of exact exchange at short range, with spin. DFT starts from a learned potential's guess (PET-MAD or PET-OMat) where that lies near the starting structure, and from the starting structure too where the guess goes far. A few collinear magnetic orders are tried wherever a moment survives, and the relaxation keeps the starting symmetry unless such an order lowers it. All this is at 0 K, for perfectly ordered crystals, without zero-point energy, spin–orbit coupling, a Hubbard U or long-range dispersion forces. Here r²SCAN relaxes each crystal first and searches its magnetic orders. HSEsol then relaxes it again on a coarser k-mesh, and its energy is corrected to the usual mesh by the change that r²SCAN shows between the two. In HSE06, where we tested it, that leaves an error of about 2 meV per atom in an insulator, and up to 20 in a metal. Where both functionals give a crystal no moments and a gap of over 0.15 eV, and r²SCAN shows that the coarser mesh displaces its structure, that is corrected in the same way.", "caveats": ["HSEsol keeps HSE06's screening length, which HSE06's authors chose partly by its agreement with 13 solids' measured band gaps, and this crystal may have been among them."]}, "structure": {"cell": {"a": 12.23}, "sites": [["Y", "24c", 0.125, 0, 0.25], ["Sc", "16a", 0, 0, 0], ["Al", "24d", 0.375, 0, 0.25], ["O", "96h", 0.0311, 0.0571, 0.6567]], "relaxed_in": "HSEsol", "starting_structure": "a calculated one from the Materials Project", "before_relaxation": {"space_group": "Ia-3d", "cell": {"a": 12.447}, "sites": [["Y", "24c", 0.125, 0, 0.25], ["Sc", "16a", 0, 0, 0], ["Al", "24d", 0.375, 0, 0.25], ["O", "96h", 0.0313, 0.0565, 0.6568]]}}, "values": {"volume_Å3_per_atom": 11.43, "density_g_per_cm3": 4.57, "formation_energy_eV_per_atom": -3.653, "band_gap_eV": 6.13, "least_direct_gap_eV": 6.13, "magnetic_order": "none"}, "notes_on_the_results": {"notes": ["Relaxed Y₃Sc₂Al₃O₁₂: space group Ia-3d, 80 atoms in the primitive cell, 11.43 Å³ per atom, 4.57 g/cm³", "Neighbours: Y has 8 O (4 at 2.33 and 4 at 2.42 Å). Sc has 6 O at 2.08 Å [ScO₆ octahedron, angles 85 to 95°]. Al has 4 O at 1.76 Å [AlO₄ tetrahedron, angles 99 to 115°]. O has 1 Al at 1.76 Å, 1 Sc at 2.08 Å (Al–O–Sc 126°) and 2 Y at 2.33 and 2.42 Å. The shortest Y–Al distance is 3.06 Å, Y–Sc 3.42 Å, Sc–Al 3.42 Å, Y–Y 3.74 Å and Al–Al 3.74 Å.", "Formation energy: −3.653 eV per atom, from hcp Y (space group P6_3/mmc, ferromagnetic in the lowest state that our search found in HSEsol, unlike the real metal), hcp Sc (space group P6_3/mmc, ferromagnetic in the lowest state that our search found in HSEsol, unlike the real metal), fcc Al (space group Fm-3m) and O₂ molecules.", "Magnetism: no moments.", "r²SCAN had relaxed the crystal to 11.72 Å³ per atom.", "Band gap (HSEsol): 6.13 eV, direct, at Γ. On this structure r²SCAN's gap is 5.08 eV, and direct."]}, "run_times": {"this_calculation": ["The learned potential PET-MAD, first guess at the structure, which DFT may not use (80 atoms): 20 s on 4 vCPUs (AMD EPYC).", "r²SCAN single point, 3 runs (80 atoms): from 16 s (4×4×4 k-mesh) to 21 s (3×3×3 k-mesh, spin-polarised) on 16 vCPUs (AMD EPYC), summing to 53 s.", "r²SCAN single point (80 atoms, 2×2×2 k-mesh): 15 s on 4 vCPUs (AMD EPYC).", "r²SCAN relaxation (80 atoms, 3×3×3 k-mesh, 5 steps): 21 s on 16 vCPUs (AMD EPYC).", "HSEsol relaxation (80 atoms, 2×2×2 k-mesh, 5 steps): 6.2 min on 32 vCPUs (AMD EPYC).", "r²SCAN single point with band energies, 2 runs (80 atoms, 3×3×3 k-mesh): 15 s (bands at 2 k-points) and 18 s (bands at 8 k-points) on 16 vCPUs (AMD EPYC).", "HSEsol single point (80 atoms, 2×2×2 k-mesh): 2.0 min on 32 vCPUs (Intel Xeon).", "Together these used 4.9 vCPU-hours."]}}